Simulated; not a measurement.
{"formula": "Na2Y2SnS6", "space_group": "C2/m", "property": "spin–orbit splittings at the band edges", "method": {"name": "r²SCAN with spin–orbit coupling", "program": "dft", "known_error": "In our tests on 11 semiconductors with no atom heavier than tellurium, r²SCAN's split-off energies were typically 5% under the measured ones (in Carrier and Wei, arXiv:cond-mat/0403409), while its gaps are usually too narrow, and its spin splittings have had only one test against measurement (Sakano et al., arXiv:1205.3005)."}, "notes": ["The bands, and so the gap, were made self-consistent with spin–orbit coupling, with no atom moved.", "The crystal has an inversion, which with time reversal keeps every level twofold, so no band's spins are split.", "Coordinates of k are in the reciprocal axes of the conventional cell.", "The remaining notes are on the crystal's structure and ground state.", "The gap in r²SCAN is typically 20 to 30% too narrow, by our tests."], "values": {"r²SCAN_gap_without_the_coupling_eV": 1.78, "r²SCAN_gap_with_the_coupling_eV": 1.77, "valence_top_at": "Γ", "conduction_bottom_at": "near k = (0.33, 1, −0.33)", "valence_split_off_energy_eV": 0.11, "valence_spin_splitting_meV": 0, "valence_spin_splitting_coefficient_α_eV_Å": 0, "conduction_spin_splitting_meV": 0, "conduction_spin_splitting_coefficient_α_eV_Å": 0}, "structure": {"cell": {"a": 6.766, "b": 11.671, "c": 7.067, "beta": 107.92}, "sites": [["Na", "4g", 0, 0.167, 0], ["Y", "4h", 0, 0.3329, 0.5], ["Sn", "2c", 0, 0, 0.5], ["S", "4i", 0.238, 0, 0.2824], ["S", "8j", 0.2301, 0.1603, 0.7211]], "relaxed_in": "r²SCAN", "starting_structure": "a calculated one from the Alexandria database"}, "ground_state": {"method": "r²SCAN", "program": "dft", "energy_above_hull_meV_per_atom": 46, "magnetic_order": "none"}, "notes_on_the_results": {"notes": ["Without the coupling, the valence edge at Γ has three levels within 182 meV. With it, the second pair of levels there lies 90 meV lower than the first, and the third 221 meV lower. That fits one threefold level which the crystal field has split, with a split-off energy of 107 meV, though the levels' orbitals weren't examined.", "Without the coupling, the conduction edge isn't a threefold level that lies clear of the other bands, so it gets no split-off energy."]}, "run_times": {"this_property": ["r²SCAN+SOC single point with band energies (11 atoms, 32 k-points, with a search for the band edges over many further k-points): 17 s on 16 vCPUs (Intel Xeon)."]}}